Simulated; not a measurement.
{"formula": "CeIn3", "space_group": "Pm-3m", "property": "relaxed structure and ground state", "method": {"name": "rev-vdW-DF2", "program": "VASP 6.6.1", "in_general": "The crystal is relaxed with density functional theory in VASP, a plane-wave PAW code, using rev-vdW-DF2, a nonlocal van der Waals functional, with spin. DFT starts from a learned potential's guess (PET-MAD or PET-OMat) where that lies near the starting structure, and from the starting structure too where the guess goes far. A few collinear magnetic orders are tried wherever a moment survives, and the relaxation keeps the starting symmetry unless such an order lowers it. All this is at 0 K, for perfectly ordered crystals, without zero-point energy, spin–orbit coupling or a Hubbard U. VASP gives the energies, forces and stresses, and our own optimiser moves the atoms and the cell, with the stress corrected for the finite cutoff.", "caveats": ["A partly filled f shell can have several states, which VASP didn't search, so this one may not be the lowest. We haven't tested this functional against measurements on such crystals."]}, "notes": ["Ce's 4f electrons are in the valence. Functionals often place such levels poorly, and we haven't tested rev-vdW-DF2 on them.", "A partly filled f shell can have several states, which VASP didn't search, so this one may not be the lowest. We haven't tested this functional against measurements on such crystals."], "values": {"volume_Å3_per_atom": 25.59, "density_g_per_cm3": 7.86, "formation_energy_eV_per_atom": -0.423, "band_gap_eV": 0.0, "magnetic_order": "antiferromagnetic", "net_spin_moment_μB_per_formula_unit": 0.0, "largest_atomic_spin_moment_μB": 0.81}, "structure": {"cell": {"a": 4.678}, "sites": [["Ce", "1a", 0, 0, 0], ["In", "3c", 0, 0.5, 0.5]], "relaxed_in": "rev-vdW-DF2", "starting_structure": "a measured one from the Crystallography Open Database", "before_relaxation": {"space_group": "Pm-3m", "cell": {"a": 4.691}, "sites": [["Ce", "1a", 0, 0, 0], ["In", "3c", 0, 0.5, 0.5]]}}, "measured": ["Measured at an unlisted temperature: a = 4.691 Å (Moshopoulou et al., Acta Crystallographica B, 2006; COD 2100455). The relaxed volume is 0.8% smaller."], "notes_on_the_results": {"notes": ["Relaxed CeIn₃: space group Pm-3m, 4 atoms in the primitive cell, 25.59 Å³ per atom, 7.86 g/cm³", "Neighbours: Ce has 12 In at 3.31 Å [cuboctahedron]. In has 4 Ce at 3.31 Å and 8 In at 3.31 Å [cuboctahedron].", "Formation energy: −0.423 eV per atom, from fcc Ce (space group Fm-3m) and tetragonal In (space group I4/mmm).", "Magnetism: antiferromagnetic, with no net moment. Spins are opposed in 1/3 of the Ce–Ce pairs at 4.68 Å and in 2/3 at 6.62 Å. The spins form alternating (100) layers, 4.7 Å apart. The moments within atomic spheres, whose radii are about 0.4 of each atom's shortest bond and so grow with it, are Ce ±0.81 μB.", "This is the lowest state found from six collinear starts. On the structure relaxed from parallel spins, rougher runs with fewer k-points give the states these energies in meV per Ce, by the share of Ce–Ce pairs that are opposed: parallel, 0; this order (1/3 at 4.68 Å), +1.8; 2/3 at 4.68 Å, +5.1; 5/6 at 4.68 Å, +11.3; all at 4.68 Å, +14.5. With the full k-points, and relaxed only where that promised a gain, this state lies 13.4 meV per Ce below parallel spins. This order promised next to none, so its structure is the one to which the parallel start relaxed. The list leaves out the state without moments, which lies at +52.", "Band gap (rev-vdW-DF2): none, so it is a metal. The density of states at the Fermi level, averaged over about 0.1 eV, is 1.52 per eV per atom."]}, "run_times": {"this_calculation": ["VASP, rev-vdW-DF2 single point, 7 runs: from 26 s (4 atoms, 256 k-points, light settings) to 5.9 min (8 atoms, 512 k-points, spin-polarised) on 16 vCPUs, summing to 14 min.", "VASP, rev-vdW-DF2 single point (16 atoms, 64 k-points, spin-polarised, light settings): 3.5 min on 32 vCPUs (Intel Xeon).", "The learned potential PET-OMat, finite-difference Hessian to precondition DFT's relaxation, 2 runs (4 atoms): 10 s each on 4 vCPUs (AMD EPYC).", "VASP, rev-vdW-DF2 relaxation, 2 runs (4 atoms, spin-polarised): 2.2 min (256 k-points, 3 steps) and 6.4 min (1,024 k-points, 5 steps) on 16 vCPUs.", "VASP, rev-vdW-DF2 single point with band energies (8 atoms, 512 k-points, bands at 65 k-points, spin-polarised): 9.7 min on 16 vCPUs (Intel Xeon).", "Together these used 11 vCPU-hours."]}}